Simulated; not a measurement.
{"formula": "Sc2ZrN2", "space_group": "Immm", "property": "vacancy", "of": {"defect": "Zr vacancy", "charge": 0}, "method": {"name": "r²SCAN supercell, relaxed in a fixed cell", "program": "dft", "known_error": "In 25 pure metals the vacancy's energy was 0.3 eV from the measured one on average and up to 1.1 eV off; no alloy or metallic compound was checked, and of magnetic compounds only two oxides, whose O vacancies were 0.3 and 0.9 eV too high."}, "notes": ["It is in a supercell of 50 atoms that repeats every 9.5 Å.", "In the compound the chemical potential of Zr is at most its element's, and wherever it is lower, the vacancy costs less by as much."], "values": {"formation_energy_with_its_atom_put_in_its_element_eV": 3.62, "the_same_with_no_atom_moved_eV": 4.43, "element_as": "ω-Zr (space group P6/mmm, lower in r²SCAN than its usual form)", "change_of_net_moment_muB": 0.0}, "structure": {"cell": {"a": 3.223, "b": 4.477, "c": 9.833}, "sites": [["Sc", "4i", 0, 0, 0.3174], ["Zr", "2a", 0, 0, 0], ["N", "4j", 0.5, 0, 0.1652]], "relaxed_in": "r²SCAN", "starting_structure": "a calculated one from the Alexandria database"}, "ground_state": {"method": "r²SCAN", "program": "dft", "energy_above_hull_meV_per_atom": 68, "magnetic_order": "none"}, "notes_on_the_results": {"notes": ["Relaxing moves the nearest atoms: 4 N by 0.15 Å outwards.", "A learned potential (PET-OMat) gave DFT its first guess, and found no other low minimum by pushing the atoms around this vacancy."]}, "run_times": {"this_property": ["The learned potential PET-OMat, relaxations of a supercell with a vacancy (49 atoms, 1 defect position): 32 s on 16 vCPUs (AMD EPYC).", "r²SCAN relaxation in a fixed cell, 2 runs (3×3×3 k-mesh): 23 s (49 atoms, 5 steps) and 23 s (50 atoms, 4 steps) on 16 vCPUs (AMD EPYC).", "r²SCAN single point, 5 runs: from 17 s (5 atoms, 2,160 k-points) to 1.8 min (49 atoms, 216 k-points) on 16 vCPUs (AMD EPYC), summing to 3.7 min.", "r²SCAN single point (5 atoms, 270 k-points): 9 s on 4 vCPUs (AMD EPYC).", "Together these used 81 vCPU-minutes.", "Its runs, timed or not, include those on the perfect crystal, but not any shared ones behind its element's energy."]}}